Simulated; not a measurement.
{"formula": "Rb2MnSnBr6", "space_group": "Fm-3m", "property": "refractive index and optical absorption", "method": {"name": "r²SCAN+U+rVV10 by independent particles, moved to HSE06's gap, without excitons, local fields, phonons or spin–orbit coupling", "program": "dft", "known_error": "We have no test on magnets, and in our tests on 54 other crystals with direct gaps over 1.2 eV, it missed the refractive index measured below the gap by 3% on average."}, "notes": ["In a magnet one shift for all transitions is crude, and those within an ion's own shell, which colour many such crystals, are missing. Its magnetic order, with its orbitals, has less symmetry than the given structure, and so adds to any difference between polarisations. Domains, or warmth, would average that part out.", "The onsets share the error of HSE06's gap. We have no test on such magnets, and in our tests on 44 magnetic insulators of 3d metals HSE06 missed the measured gap by 0.7 eV on average.", "The remaining notes are on the crystal's structure and ground state.", "In our tests on five chlorides and bromides, the gap in r²SCAN with a U was up to 1.5 eV too narrow.", "r²SCAN+U+rVV10 can choose the wrong magnetic order, or give one to a crystal that really has none."], "caution": "Some of these results are doubtful; see the notes after them.", "structure": {"cell": {"a": 11.086}, "sites": [["Rb", "8c", 0.25, 0.25, 0.25], ["Mn", "4a", 0, 0, 0], ["Sn", "4b", 0.5, 0.5, 0.5], ["Br", "24e", 0.2395, 0, 0]], "relaxed_in": "r²SCAN+U+rVV10 (U = 1.7 eV on Mn)", "starting_structure": "a calculated one from the Open Quantum Materials Database"}, "values": {"refractive_index_at_long_wavelengths": 2.02, "electronic_permittivity": 4.07, "refractive_index_at_589_nm": 2.14, "abbe_number": 9.4, "onset_of_direct_absorption_at_1_per_μm_eV": 3.0, "onset_above_band_gap_eV": 0.3, "onset_of_direct_absorption_at_10_per_μm_eV": 3.38, "direct_absorption_at_589_nm_per_μm": 0, "efficiency_of_an_ideal_solar_cell_0.5_μm_thick_by_direct_absorption_percent": 4.7}, "ground_state": {"method": "r²SCAN+U+rVV10", "program": "dft", "energy_above_hull_meV_per_atom": 49, "magnetic_order": "antiferromagnetic"}, "notes_on_the_results": {"notes": ["Every transition is moved up by 0.41 eV, which makes the least direct gap 2.79 eV, as in HSE06. The band gap in HSE06 is 2.70 eV, and without phonons nothing is absorbed between the two.", "The transition across r²SCAN+U+rVV10's least direct gap is forbidden or nearly so: its Kane energy 2|p|²/m is under 0.01 eV. The first transition at that point whose mean Kane energy is 1 eV or more lies 0.63 eV higher.", "The polarisations' onsets lie close together: their spread, from where one reaches 1 per μm to where all do, is 0.05 eV.", "Up to 10 eV, the mean ε₂, smoothed by 0.1 eV, has 5 peaks, of which the lowest in energy and the most prominent are 4.5 at 3.8 eV, 4.9 at 4.8 eV, 2.8 at 7.1 eV and 4.7 at 8.7 eV.", "Sunlight (AM1.5G) offers 4.0 mA/cm² above the band gap of 2.70 eV, of which a film 500 nm thick on a mirror, with no reflection at its front, absorbs 2.1 by direct transitions. With only the radiative loss of a perfect absorber with that gap, a film's efficiency would be 4.7%.", "The order of its spins splits polarisations that the given structure makes alike, so the spread of the onsets is unsure, and the birefringence may owe something to that order."]}, "run_times": {"this_property": ["HSE06 single point with band energies (20 atoms, 16 k-points, bands at 2 k-points, spin-polarised): 40 s on 16 vCPUs (Intel Xeon).", "PBEsol+U single point (20 atoms, 4 k-points, spin-polarised): 6 s on 4 vCPUs (Intel Xeon).", "HSE06 single point (20 atoms, 16 k-points, spin-polarised): 34 s on 16 vCPUs (Intel Xeon).", "r²SCAN+U+rVV10 single point with independent-particle optics (20 atoms, 64 k-points, 216 bands, k·p interpolation between the k-points, spin-polarised): 57 s on 16 vCPUs (Intel Xeon).", "r²SCAN+U+rVV10 single point with independent-particle optics (20 atoms, 64 k-points, 1 k-point for the optics, 50 empty bands, spin-polarised): 63 s on 16 vCPUs (Intel Xeon).", "Together these used 52 vCPU-minutes."]}}